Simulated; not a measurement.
{"formula": "SnCl2", "space_group": "Pnma", "property": "relaxed structure and ground state", "method": {"name": "HSEsol", "program": "dft", "in_general": "The crystal is relaxed with density functional theory in a plane-wave PAW code, using HSEsol, a hybrid of PBEsol with a quarter of exact exchange at short range, with spin. DFT starts from a learned potential's guess (PET-MAD or PET-OMat) where that lies near the starting structure, and from the starting structure too where the guess goes far. A few collinear magnetic orders are tried wherever a moment survives, and the relaxation keeps the starting symmetry unless such an order lowers it. All this is at 0 K, for perfectly ordered crystals, without zero-point energy, spin–orbit coupling, a Hubbard U or long-range dispersion forces. Here r²SCAN relaxes each crystal first and searches its magnetic orders. HSEsol then relaxes it again on a coarser k-mesh, and its energy is corrected to the usual mesh by the change that r²SCAN shows between the two. In HSE06, where we tested it, that leaves an error of about 2 meV per atom in an insulator, and up to 20 in a metal. Where both functionals give a crystal no moments and a gap of over 0.15 eV, and r²SCAN shows that the coarser mesh displaces its structure, that is corrected in the same way.", "caveats": ["HSEsol keeps HSE06's screening length, which HSE06's authors chose partly by its agreement with 13 solids' measured band gaps, and this crystal may have been among them."]}, "structure": {"cell": {"a": 7.827, "b": 4.275, "c": 9.491}, "sites": [["Sn", "4c", 0.2302, 0.25, 0.065], ["Cl", "4c", 0.0178, 0.25, 0.8545], ["Cl", "4c", 0.144, 0.25, 0.4182]], "relaxed_in": "HSEsol", "starting_structure": "a measured one from the Crystallography Open Database", "before_relaxation": {"space_group": "Pnma", "cell": {"a": 7.793, "b": 4.43, "c": 9.207}, "sites": [["Sn", "4c", 0.231, 0.25, 0.074], ["Cl", "4c", 0.022, 0.25, 0.845], ["Cl", "4c", 0.144, 0.25, 0.425]]}}, "values": {"volume_Å3_per_atom": 26.46, "density_g_per_cm3": 3.97, "formation_energy_eV_per_atom": -1.043, "band_gap_eV": 3.8, "least_direct_gap_eV": 4.01, "magnetic_order": "none"}, "measured": ["Measured at an unlisted temperature: a = 7.793 Å, b = 4.430 Å and c = 9.207 Å (Acta Crystallographica 14, 1002, 1961; COD 2310517). The relaxed volume is 0.1% smaller. In the measured cell, the relaxed fractional coordinates put every atom within 0.10 Å of its measured place."], "notes_on_the_results": {"notes": ["Relaxed SnCl₂: space group Pnma, 12 atoms in the primitive cell, 26.46 Å³ per atom, 3.97 g/cm³", "Neighbours: Sn has 6 Cl at 2.60 to 3.24 Å [1 more Cl at 3.42 Å]. Cl1 has 3 Sn (1 at 2.60 and 2 at 2.99 Å). Cl2 has 3 Sn (2 at 2.73 and 1 at 3.24 Å, the nearest two 103° apart).", "The strongest bonds, judged by their lengths, form chains, and the shortest contact between those is Sn–Cl at 3.24 Å.", "Formation energy: −1.043 eV per atom, from grey Sn (space group Fd-3m) and Cl₂ molecules.", "Magnetism: no moments.", "r²SCAN had relaxed the crystal to 27.87 Å³ per atom.", "Band gap (HSEsol): 3.80 eV, indirect, from a point near k = (0, 0.29, 0) to the zone-boundary point k = (0.5, 0, 0.5). The least direct gap is 4.01 eV, at a point near k = (0.44, 0, 0.19). On this structure r²SCAN's gap is 3.40 eV, and its least direct gap is 3.59 eV. Here k is in the reciprocal axes of the conventional cell."]}, "run_times": {"this_calculation": ["r²SCAN single point, 3 runs (12 atoms): from 8 s (8 k-points) to 17 s (126 k-points) on 4 vCPUs (AMD EPYC), summing to 42 s.", "r²SCAN relaxation (12 atoms, 36 k-points, 9 steps): 71 s on 4 vCPUs (Intel Xeon).", "r²SCAN relaxation (12 atoms, 120 k-points, 2 steps): 22 s on 16 vCPUs (Intel Xeon).", "HSEsol relaxation (12 atoms, 8 k-points, 8 steps): 7.6 min on 16 vCPUs (AMD EPYC).", "r²SCAN single point with band energies (12 atoms, 36 k-points, bands at 69 k-points): 16 s on 16 vCPUs (AMD EPYC).", "r²SCAN single point with band energies, 3 runs (12 atoms, 36 k-points): from 7 s (bands at 7 k-points) to 10 s (bands at 23 k-points) on 4 vCPUs (AMD EPYC), summing to 25 s.", "HSEsol single point with band energies (12 atoms, 20 k-points, bands at 3 k-points): 55 s on 16 vCPUs (Intel Xeon).", "Together these used 2.6 vCPU-hours."]}}